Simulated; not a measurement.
{"formula": "Fr5CuO2Te", "space_group": "P4/mmm", "property": "relaxed structure and formation energy", "method": {"name": "r²SCAN+rVV10", "program": "dft", "known_error": "On compounds with a large volume per atom in our tests, it missed measured formation enthalpies by 0.06 eV per atom and volumes by 1.7% on average."}, "notes": ["A learned potential took the relaxation's first steps, and DFT finished it. No distortion of lower symmetry was looked for, except any that an order of spins or orbitals brings, so the crystal may be unstable against one.", "The values with spin–orbit coupling rest on a further run, with no atom moved. All the others leave it out.", "The hull is built from a list of measured and predicted phases of these elements, in the same method. Most of those were relaxed by a learned potential and then loosely by DFT, which in a few left the potential's cell as it was.", "A label such as Fr1 counts that element's sites, in the structure's order.", "Our list of phases has no other structure of this formula, so none was compared.", "Nearly all the compounds of Fr from which the hull is built are copies of like elements' compounds, so a missing competing phase is likelier than usual.", "r²SCAN binds monovalent Cu in oxides too weakly against divalent Cu and the metal, by about 0.1 eV for each Cu atom in our test against measurement. So it makes Cu₂O unstable against CuO and Cu, though the real one is stable.", "Francium has no stable isotope, so this crystal is radioactive.", "r²SCAN+rVV10 puts Cu's and Ag's filled d levels too high, so such a compound's gap is typically 0.6 to 1.1 eV too narrow, and can close."], "caution": "Some of these results are doubtful; see the notes after them.", "values": {"formation_energy_eV_per_atom": -1.149, "energy_above_hull_meV_per_atom": 0, "band_gap_eV": 0.4, "gap_is_direct": true, "least_direct_gap_eV": 0.4, "density_g_per_cm3": 6.34, "volume_Å3_per_atom": 38.93, "magnetic_order": "none", "formation_energy_with_spin_orbit_eV_per_atom": -1.158, "band_gap_with_spin_orbit_eV": 0.42, "least_direct_gap_with_spin_orbit_eV": 0.43, "dimensions_of_bonding": 3, "is_polar": false, "nearest_neighbours_Å": {"Cu–O": 1.78, "Fr–O": 3.02, "Fr–Te": 4.02}, "neighbours": {"Fr1": "2 O at 3.02 Å (180° apart), 8 Fr at 4.02 Å and 4 Te at 4.27 Å [FrO₂Te₄ octahedron]", "Fr2": "2 O at 3.04 Å (166° apart), 2 Cu at 3.71 Å, 2 Fr at 4.02 Å and 2 Te at 4.02 Å", "Cu": "2 O at 1.78 Å (180° apart)", "O": "1 Cu at 1.78 Å and 5 Fr (1 at 3.02 and 4 at 3.04 Å) [OCuFr₅ octahedron, angles 83 to 97°]", "Te": "12 Fr (8 at 4.02 and 4 at 4.27 Å) [TeFr₁₂ cuboctahedron]"}, "lowest_mixture_of_other_formulas": [{"formula": "Fr6OTe2", "space_group": "P-3m1", "share_of_atoms": 0.5, "formation_energy_eV_per_atom": -1.196, "structure_is_by_analogy": true}, {"formula": "Fr3CuO2", "space_group": "P2_1/c", "share_of_atoms": 0.333, "formation_energy_eV_per_atom": -1.114, "structure_is_by_analogy": true}, {"formula": "FrCuO", "space_group": "Cmcm", "share_of_atoms": 0.167, "formation_energy_eV_per_atom": -1.043, "structure_is_by_analogy": true}], "energy_above_that_mixture_meV_per_atom": -6}, "structure": {"cell": {"a": 6.039, "c": 9.607}, "sites": [["Fr", "1a", 0, 0, 0], ["Fr", "4i", 0, 0.5, 0.2762], ["Cu", "1b", 0, 0, 0.5], ["O", "2g", 0, 0, 0.3142], ["Te", "1c", 0.5, 0.5, 0]], "relaxed_in": "r²SCAN+rVV10", "before_relaxation": {"source": "a guess, made by putting other elements into another crystal's structure, with its cell estimated from like compounds, by learned potentials and a fit to DFT's volumes", "space_group": "P4/mmm", "cell": {"a": 6.11, "c": 9.751}, "sites": [["Fr", "1a", 0, 0, 0], ["Fr", "4i", 0, 0.5, 0.2739], ["Cu", "1b", 0, 0, 0.5], ["O", "2g", 0, 0, 0.3138], ["Te", "1c", 0.5, 0.5, 0]]}}, "notes_on_the_results": {"notes": ["With a gap as narrow as this crystal's, r²SCAN+rVV10 can put the wrong valley lowest, as it does in Ge.", "The formation energy is relative to bcc Fr (a calculated form, as the solid has never been made), fcc Cu, O₂ molecules and trigonal Te.", "The relaxed crystal is itself among the listed phases, one built by analogy with a form of Cs₅CuO₂Te.", "No moments survive from a start with parallel spins.", "The band gap is direct, at Γ. The valence bands are as high at Z, to within 0.01 eV.", "Spin–orbit coupling changes the gap by at most a third, and on average narrows the direct gaps by under a third of the least one, so the bands are taken not to be inverted by it."]}, "run_times": {"relaxation_and_ground_state": ["The learned potential PET-MAD, first guess at the structure, which DFT may not use (9 atoms): 16 s on 4 vCPUs (AMD EPYC).", "r²SCAN+rVV10 single point, 3 runs (9 atoms): from 69 s (128 k-points) to 91 s (36 k-points, spin-polarised) on 4 vCPUs (Intel Xeon), summing to 4.1 min.", "r²SCAN+rVV10 relaxation, 2 runs (9 atoms): 43 s (108 k-points, 2 steps) and 72 s (75 k-points, 7 steps) on 16 vCPUs (Intel Xeon).", "r²SCAN+rVV10 single point with band energies (9 atoms, 64 k-points, bands at 64 k-points): 31 s on 16 vCPUs (Intel Xeon).", "r²SCAN+rVV10 single point with band energies (9 atoms, 64 k-points, bands at 11 k-points): 65 s on 4 vCPUs (Intel Xeon).", "r²SCAN+rVV10+SOC single point with band energies, 2 runs (9 atoms, 36 k-points): 99 s (bands at 9 k-points) and 8.4 min (with a search for the band edges over many further k-points) on 16 vCPUs (Intel Xeon).", "Together these used 3.7 vCPU-hours."]}}